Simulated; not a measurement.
{"formula": "Ag6PdF12", "space_group": "R-3", "property": "relaxed structure and formation energy", "method": {"name": "r²SCAN", "program": "dft", "known_error": "On oxides and halides in our tests, it missed measured formation enthalpies by 0.07 eV per atom and volumes by 1% on average. Its competing phases and elements may have used any of our builds. Put on one zero, their energies agreed within 0.13 meV per atom in nine of ten, but about one magnetic run in fifty ended in another state."}, "notes": ["A learned potential took the relaxation's first steps, and DFT finished it. No distortion of lower symmetry was looked for, except any that an order of spins or orbitals brings, so the crystal may be unstable against one.", "The hull is built from a list of measured and predicted phases of these elements, in the same method. Most of those were relaxed by a learned potential and then loosely by DFT, which in a few left the potential's cell as it was.", "In our tests the cohesive energies of 22 transition metals missed by 0.4 eV per atom on average, and a compound carries its elements' errors in proportion.", "The states at the Fermi level are averaged over about 0.1 eV.", "A label such as F1 counts that element's sites, in the structure's order.", "The formation energy is relative to fcc Ag, fcc Pd (ferromagnetic in r²SCAN, unlike the real metal; the moments lower that metal by about 10 meV per Pd atom) and F₂ molecules.", "Our list of phases has no other structure of this formula, so none was compared.", "Without a U, r²SCAN can turn an insulating oxide or halide with moments into a metal.", "r²SCAN can give a metal moments that are too large, or that the real one lacks, and can choose the wrong order."], "values": {"formation_energy_eV_per_atom": -1.346, "energy_above_hull_meV_per_atom": 3, "cohesive_energy_eV_per_atom": 3.02, "band_gap_eV": 0.0, "states_at_fermi_level_per_eV_per_atom": 0.42, "unenhanced_sommerfeld_coefficient_mJ_per_K2_per_mol_of_atoms": 0.99, "density_g_per_cm3": 5.85, "volume_Å3_per_atom": 14.66, "magnetic_order": "ferromagnetic", "kind_of_order_is_decided_in_this_method": true, "net_moment_μB_per_formula_unit": 2.0, "dimensions_of_bonding": 3, "is_polar": false, "nearest_neighbours_Å": {"Pd–F": 1.96, "Ag–F": 2.18}, "neighbours": {"Ag": "7 F at 2.18 to 2.73 Å", "Pd": "6 F at 1.96 Å [PdF₆ octahedron]", "F1": "4 Ag at 2.18 to 2.53 Å", "F2": "1 Pd at 1.96 Å and 3 Ag (1 at 2.33, 1 at 2.69 and 1 at 2.73 Å)"}, "shortest_distances_of_other_pairs_Å": {"Ag–Ag": 3.7, "Ag–Pd": 3.73}, "lowest_mixture_of_other_formulas": [{"formula": "Ag3PdF8", "space_group": "R-3m", "share_of_atoms": 0.632, "formation_energy_eV_per_atom": -1.413, "structure_is_by_analogy": true}, {"formula": "Ag3F4", "space_group": "I-42d", "share_of_atoms": 0.368, "formation_energy_eV_per_atom": -1.241, "structure_is_by_analogy": true}], "energy_above_that_mixture_meV_per_atom": 3}, "structure": {"cell": {"a": 10.103, "c": 9.454}, "sites": [["Ag", "18f", 0.044, 0.2507, 0.6516], ["Pd", "3a", 0, 0, 0], ["F", "18f", 0.0194, 0.233, 0.4007], ["F", "18f", 0.0534, 0.1802, 0.8841]], "relaxed_in": "r²SCAN", "before_relaxation": {"source": "a calculated one from the Alexandria database", "space_group": "R-3", "cell": {"a": 10.374, "c": 9.533}, "sites": [["Ag", "18f", 0.0443, 0.2508, 0.6524], ["Pd", "3a", 0, 0, 0], ["F", "18f", 0.0161, 0.2338, 0.402], ["F", "18f", 0.0483, 0.1781, 0.8821]]}}, "notes_on_the_results": {"notes": ["Through its 7 F, Ag shares edges with 8 Ag and 1 Pd, and corners with 2 Ag and 1 Pd. Through its 6 F, Pd shares edges with 6 Ag, and corners with 6 Ag.", "The relaxed crystal is itself among the listed phases, one from Alexandria.", "Its Fermi level lies about 0.3 eV below a gap of about 0.6 eV, with 2 holes between them for every 19 atoms."]}, "run_times": {"relaxation_and_ground_state": ["The learned potential PET-MAD, first guess at the structure, which DFT may not use (19 atoms): 16 s on 4 vCPUs (AMD EPYC).", "r²SCAN single point, 5 runs (19 atoms): from 12 s (5×5×5 k-mesh, light settings) to 54 s (432 k-points, spin-polarised) on 4 vCPUs, summing to 2.4 min.", "r²SCAN single point, 7 runs (spin-polarised): from 7 s (19 atoms, 5×5×5 k-mesh, light settings) to 2.1 min (38 atoms, 216 k-points) on 16 vCPUs (AMD EPYC), summing to 3.5 min.", "r²SCAN single point (38 atoms, 64 k-points, spin-polarised, light settings): 4 s on one H100 GPU.", "r²SCAN relaxation (19 atoms, 160 k-points, spin-polarised, 5 steps): 15 s on 16 vCPUs (AMD EPYC).", "r²SCAN single point (38 atoms, 4×4×4 k-mesh, spin-polarised, light settings): 2.2 min on 4 vCPUs (Intel Xeon Platinum 8488C).", "r²SCAN single point with band energies, 2 runs (19 atoms, 432 k-points, spin-polarised): 39 s (bands at 156 k-points) and 48 s (bands at 10 k-points) on 16 vCPUs.", "Together these used 1.7 vCPU-hours and 4 s of an H100."]}}